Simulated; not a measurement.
{"formula": "Ti3TaMn2", "space_group": "P4/mmm", "property": "magnetic moments under pressure", "method": {"name": "r²SCAN, from cells of slightly less and more volume with the shape and atoms relaxed, at 0 K", "program": "dft", "known_error": "In our tests of r²SCAN on three strongly magnetic metals, the net moment's fall with pressure was within 12% of the measured one in two of them, but three times too small in YFe₂, and in 29 crystals whose d ln m/d ln V was 1 or more, another meta-GGA found no magnetic order in half, and typically differed by a factor of two in the rest."}, "notes": ["r²SCAN can give V, Cr or Mn moments that are too large, or that the real metal lacks, and may then make it far too soft. In one test, on ten metals in which a third or more of the atoms were of those elements and had at least 1 μB, three bulk moduli were 24 to 43% below the measured ones, and the rest within 18%.", "The values leave out spin–orbit coupling.", "The remaining notes are on the crystal's structure and ground state.", "r²SCAN can give a metal moments that are too large, or that the real one lacks, and can choose the wrong order."], "caution": "The crystal's structure or ground state is in some doubt; see the notes after the results.", "structure": {"cell": {"a": 2.999, "c": 9.843}, "sites": [["Ti", "1a", 0, 0, 0], ["Ti", "2g", 0, 0, 0.2982], ["Ta", "1d", 0.5, 0.5, 0.5], ["Mn", "2h", 0.5, 0.5, 0.154]], "relaxed_in": "r²SCAN", "starting_structure": "a calculated one from the Alexandria database"}, "values": {"log_moment_slope_with_log_volume": 9.07, "hydrostatic_bulk_modulus_GPa": 122}, "ground_state": {"method": "r²SCAN", "program": "dft", "energy_above_hull_meV_per_atom": 50, "magnetic_order": "ferrimagnetic", "kind_of_order_is_decided_in_this_method": false}, "notes_on_the_results": {"notes": ["With 2% less and more volume (steps of 0.02 in ln V), and the shape and atoms relaxed, in the same magnetic order, the pressure changes by +2.71 and −2.19 GPa, which is a bulk modulus of 122 GPa. Each 1% of volume changes a by 0.33% and c by 0.35%.", "The integral of the spin density's size, which is 0.78 μB per atom, changes by −16.91% when squeezed and by +19.36% when stretched, so d ln m/d ln V is 9.07. The net moment changes by −0.159 and +0.181 μB per formula unit.", "The remaining notes are on the crystal's structure and ground state.", "The magnetic order is undecided, since the lowest states are too close to rank with confidence."]}, "run_times": {"this_property": ["r²SCAN relaxation in a fixed cell, 7 runs (6 atoms, 972 k-points, spin-polarised): from 12 s (3 steps) to 36 s (4 steps) on 16 vCPUs, summing to 2.1 min."]}}